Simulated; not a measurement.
{"formula": "Y2NiRuAl", "space_group": "Imm2", "property": "orbital make-up of the electronic states", "method": {"name": "r²SCAN, with Löwdin's projections of the states", "program": "our DFT code", "known_error": "In our tests on 61 crystals, our DFT code and VASP agreed within 0.05 eV on a centre and 1 point on a share nine times in ten, but another choice of orbitals often changes a share by 10 to 60% of itself, and typically moves a centre by 0.1 eV, or by 0.3 for an early metal's d and 0.7 for a metal's p."}, "notes": ["Our DFT code projects the states on free atoms' orbitals, made orthogonal by Löwdin's method, and our own script averages over energy, so counts and shares are approximate.", "A shell's centre is the mean energy of the middle 80% of its filled states, over all its element's atoms, and its marks are the means around their 10% and 90% points. Its count includes its share of the bonds, so a formally empty shell has one too.", "Energies are from the Fermi level, and states are counted down to −12 eV, or −17 for Y 4d and Al 3p. A shell may have gaps between its marks, so its centre is a mean and needn't be a level. Weight in a distant band can pull a mark far out, and the centre too.", "Densities of states are of both spins, and are converged to about 5%, except beside narrow peaks and in dips. Those at the Fermi level are averaged over about 0.1 eV, so beside a steep edge they take in its tail.", "The rest of the states lies in shells that aren't named, such as most elements' outer s, or in no orbital, as between the atoms. Most metals' empty p shells aren't projected on, so their neighbours' counts and shares take in part of that weight.", "The d shell of Y is wide enough to take in part of the neighbours' states, so its weight in the filled states and at the Fermi level can be too high."], "values": {"filled_shells": {"Y 4d": {"electrons_per_atom": 2.0, "centre_eV": -2.23, "lower_mark_eV": -4.5, "upper_mark_eV": -0.5}, "Ni 3d": {"electrons_per_atom": 8.9, "centre_eV": -1.93, "lower_mark_eV": -2.8, "upper_mark_eV": -1.0}, "Ru 4d": {"electrons_per_atom": 7.6, "centre_eV": -2.05, "lower_mark_eV": -3.4, "upper_mark_eV": -0.8}, "Al 3p": {"electrons_per_atom": 2.2, "centre_eV": -2.81, "lower_mark_eV": -4.4, "upper_mark_eV": -0.6}}, "states_at_the_fermi_level_per_eV_per_atom": 0.59, "mean_states_per_eV_per_atom_in_ranges_from_the_fermi_level": {"−1.5 to 0 eV": 0.8, "−0.3 to 0 eV": 0.55, "0 to 0.3 eV": 0.73, "0 to 1.5 eV": 0.78}, "shares_at_the_fermi_level_percent": {"Y 4d": 37, "Ru 4d": 20, "Al 3p": 17, "Ni 3d": 13, "the rest": 13}, "states_at_the_fermi_level_per_eV_per_atom_of_its_element": {"Y 4d": 0.55, "Ni 3d": 0.38, "Ru 4d": 0.58, "Al 3p": 0.51}}, "structure": {"cell": {"a": 4.064, "b": 8.462, "c": 5.64}, "sites": [["Y", "4d", 0, 0.2997, 0], ["Ni", "2a", 0, 0, 0.2506], ["Ru", "2a", 0, 0, 0.7257], ["Al", "2b", 0, 0.5, 0.4953]], "relaxed_in": "r²SCAN", "starting_structure": "a calculated one from the Open Quantum Materials Database"}, "ground_state": {"method": "r²SCAN", "program": "our DFT code", "energy_above_hull_meV_per_atom": 0, "magnetic_order": "none"}, "notes_on_the_results": {"notes": ["Within 1.5 eV of the Fermi level the density of states, per eV and atom and averaged over about 0.1 eV, is highest (1.48) at the lower end of that range. Within 1.5 eV of the Fermi level it is lowest (0.53) at −0.15 eV."]}, "run_times": {"this_property": ["Our DFT code, r²SCAN single point with density of states (5 atoms, 11×11×11 k-mesh, 20×20×20 k-mesh for the density of states): 43 s on 16 vCPUs (AMD EPYC)."]}}